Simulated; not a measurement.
{"formula": "AgInS2", "space_group": "R3m", "property": "relaxed structure and formation energy", "method": {"name": "r²SCAN", "program": "dft", "known_error": "On compounds other than oxides and halides in our tests, it missed measured formation enthalpies by 0.06 eV per atom and volumes by 1.6% on average. Its competing phases and elements may have used any of our builds. Put on one zero, their energies agreed within 0.13 meV per atom in nine of ten, but about one magnetic run in fifty ended in another state."}, "notes": ["A learned potential took the relaxation's first steps, and DFT finished it. No distortion of lower symmetry was looked for, except any that an order of spins or orbitals brings, so the crystal may be unstable against one.", "The hull is built from a list of measured and predicted phases of these elements, in the same method. Most of those were relaxed by a learned potential and then loosely by DFT, which in a few left the potential's cell as it was.", "In our tests the cohesive energies of 22 transition metals missed by 0.4 eV per atom on average, and a compound carries its elements' errors in proportion.", "A label such as S1 counts that element's sites, in the structure's order.", "The formation energy is relative to fcc Ag, tetragonal In and orthorhombic S₈.", "The relaxed crystal is itself among the listed phases, one from the Materials Project.", "r²SCAN puts Cu's and Ag's filled d levels too high, so such a compound's gap is typically 0.6 to 1.1 eV too narrow, and can close."], "structure": {"cell": {"a": 3.825, "c": 20.758}, "sites": [["Ag", "3a", 0, 0, 0], ["In", "3a", 0, 0, 0.1519], ["S", "3a", 0, 0, 0.4098], ["S", "3a", 0, 0, 0.8832]], "relaxed_in": "r²SCAN", "before_relaxation": {"source": "a calculated one from the Materials Project", "space_group": "R3m", "cell": {"a": 3.882, "c": 20.749}, "sites": [["Ag", "3a", 0, 0, 0], ["In", "3a", 0, 0, 0.1511], ["S", "3a", 0, 0, 0.4085], ["S", "3a", 0, 0, 0.8821]]}}, "values": {"formation_energy_eV_per_atom": -0.517, "energy_above_hull_meV_per_atom": 59, "cohesive_energy_eV_per_atom": 3.31, "band_gap_eV": 1.01, "gap_is_direct": false, "least_direct_gap_eV": 1.27, "density_g_per_cm3": 5.43, "volume_Å3_per_atom": 21.92, "magnetic_order": "none", "dimensions_of_bonding": 3, "is_polar": true, "nearest_neighbours_Å": {"Ag–S": 2.42, "In–S": 2.58}, "neighbours": {"Ag": "4 S (1 at 2.42 and 3 at 2.72 Å) and 1 In at 3.15 Å [AgS₄, with angles of 89 and 126°]", "In": "6 S (3 at 2.58 and 3 at 2.71 Å) and 1 Ag at 3.15 Å [InS₆ octahedron, angles 87 to 95°]", "S1": "3 In at 2.71 Å and 3 Ag at 2.72 Å", "S2": "1 Ag at 2.42 Å and 3 In at 2.58 Å"}, "shortest_distances_of_other_pairs_Å": {"Ag–Ag": 3.83, "In–In": 3.83}, "lowest_mixture_of_other_formulas": [{"formula": "AgIn5S8", "space_group": "F-43m", "share_of_atoms": 0.7, "formation_energy_eV_per_atom": -0.725, "structure_is_from": "the Materials Project"}, {"formula": "Ag2S", "space_group": "Cmcm", "share_of_atoms": 0.3, "formation_energy_eV_per_atom": -0.125, "structure_is_from": "the Materials Project"}], "energy_above_that_mixture_meV_per_atom": 28}, "measured": ["Measured on AgInS2 (chalcopyrite, I-42d): band gap 1.87 eV (direct).", "Measured on InAgS2 (I-42d): band gap 1.87 eV (300 K).", "Measured on AgInS2 (phase not stated): band gap 1.95 eV.", "Measured on AgInS2 (chalcopyrite, I-42d): density 5 g/cm³ (X-ray).", "Measured on AgInS2 (chalcopyrite, I-42d): density 5 g/cm³ (low-temperature form).", "Measured on InAgS2 (R-3m): volume 19.76 Å³/atom (diffraction)."], "notes_on_the_results": {"notes": ["Through its 4 S, Ag shares a face with 1 In, and corners with 6 Ag (Ag–S–Ag 89°) and 9 In. Through its 6 S, In shares a face with 1 Ag, edges with 6 In, and corners with 9 Ag.", "The crystal lies 59 meV per atom above another structure of this formula, a measured one (COD 1509402) in space group I-42d. That structure has a formation energy of −0.576 eV per atom and 24.6 Å³ per atom, and is listed with 8 atoms in its primitive cell. On its own mesh of k-points, that structure's gap is 0.8 eV in r²SCAN (a full calculation, which looks between those k-points, may find it up to 1 eV narrower, or closed).", "No moments survive from a start with parallel spins.", "The band gap is indirect, from a point near k = (0, 0.2, 1) to Γ. The least direct gap lies at Γ. Here k is in the reciprocal axes of the conventional cell."]}, "run_times": {"relaxation_and_ground_state": ["The learned potential PET-MAD, first guess at the structure, which DFT may not use (4 atoms): 10 s on 4 vCPUs (AMD EPYC).", "r²SCAN single point, 2 runs (4 atoms): 5 s (108 k-points, spin-polarised) and 8 s (500 k-points) on 4 vCPUs (AMD EPYC).", "r²SCAN relaxation (4 atoms, 108 k-points, 5 steps): 8 s on 4 vCPUs (AMD EPYC).", "r²SCAN single point with band energies, 4 runs (4 atoms, 108 k-points): from 5 s (bands at 12 k-points) to 8 s (bands at 81 k-points) on 4 vCPUs (AMD EPYC), summing to 26 s.", "Together these used 3.8 vCPU-minutes."]}}